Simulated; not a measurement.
{"formula": "TmSc2Cu", "space_group": "Pnma", "property": "plasma frequency and Fermi velocity", "method": {"name": "r²SCAN", "program": "Our DFT code and BoltzTraP2 26.3.1", "known_error": "In our tests on 28 metals, its plasma frequencies missed the measured ones by 13% in the median and were mostly too high, most of all in the magnets Fe and FeSn, at 1.7 and 2.6 times the measured."}, "notes": ["BoltzTraP2 interpolated the bands from 1738 irreducible k-points. The sums over the Fermi surface are at 300 K, without spin–orbit coupling. The plasma frequency is Drude's, unscreened. All electrons are taken to have one mean free path λ, which isn't calculated. Correlations that make electrons heavier are left out.", "The remaining notes are on the crystal's structure and ground state.", "Tm is calculated as trivalent, with its 4f electrons held in the core, so their moment and levels are left out. Its PAW file is pslibrary's, regenerated with an added f projector that was set by agreement with VASP."], "structure": {"cell": {"a": 6.404, "b": 9.226, "c": 6.071}, "sites": [["Tm", "4c", 0.01, 0.25, 0.1197], ["Sc", "8d", 0.19, 0.0567, 0.6965], ["Cu", "4c", 0.42, 0.25, 0.9458]], "relaxed_in": "r²SCAN", "starting_structure": "a calculated one from the Alexandria database"}, "values": {"plasma_frequency_eV": 1.37, "rms_fermi_velocity_1e5_m_per_s": 1.49, "resistivity_times_mean_free_path_1e-16_ohm_m2": 41.9, "lowest_plasma_frequency_eV": 1.2, "highest_plasma_frequency_eV": 1.56, "resistivity_times_mean_free_path_along_best_axis_1e-16_ohm_m2": 33.3, "resistivity_times_mean_free_path_along_worst_axis_1e-16_ohm_m2": 53.6}, "ground_state": {"method": "r²SCAN", "program": "our DFT code", "energy_above_hull_meV_per_atom": 36, "magnetic_order_without_4f_moments": "none"}, "notes_on_the_results": {"notes": ["The plasma frequency is 1.56 eV along a, 1.31 along b and 1.20 along c, with a root mean square of 1.37.", "The resistivity times λ is 33.3 × 10⁻¹⁶ Ω m² along a, 43.8 along b and 53.6 along c, with a harmonic mean of 41.9."]}, "run_times": {"this_property": ["Our DFT code, r²SCAN single point with band energies, 10 runs (16 atoms, 144 k-points): from 35 s (bands at 50 k-points) to 2.3 min (bands at 869 k-points) on 16 vCPUs, summing to 14 min.", "BoltzTraP2, band interpolation and Boltzmann transport, 5 runs (16 atoms, 11 bands): from 3 s (50 irreducible k-points) to 18 s (1,738 irreducible k-points) on 4 vCPUs (AMD EPYC), summing to 34 s.", "Together these used 3.9 vCPU-hours."]}}